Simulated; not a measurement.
{"formula": "Zr2Se3S", "space_group": "Pmn2_1", "property": "one free layer's structure and bands, and the energy to peel it off the crystal", "method": {"name": "r²SCAN+rVV10, with HSE06 for the gap that is marked so", "program": "dft", "known_error": "In our tests its exfoliation energies lay within the wide scatter of measurements for three crystals and 35% under the one measurement for a fourth, the gaps of 11 monolayers were on average a fifth narrower than tunnelling spectra give on a substrate (which itself narrows them), and the ionisation energies of three dichalcogenides were within 0.15 eV of the usual values on a substrate, so that with the narrow gaps their affinities came out 0.4 to 0.6 eV too large, while wide-gap BN's ionisation energy was 1.5 eV too small. Those tests were all without HSE06."}, "notes": ["The layer is polar, so its ionisation energies and affinities are for its lower face and then its upper one, by the heights in its structure.", "The layer's values leave out spin–orbit coupling.", "The shortest contact between the crystal's layers is Se–Se.", "The layer was relaxed with about 14 Å of vacuum between its images, keeping its symmetry, and wasn't tested for distortions or unstable vibrations. Its cell is converged to about 0.3% by its stress, with any steps made between relaxations in fixed cells.", "The space group and the ground state are the bulk crystal's, as are the sizes of the errors in the later notes, though their warnings about the method hold for the layer too."], "caution": "Some of these results are doubtful; see the notes after them.", "values": {"exfoliation_energy_meV_per_Å2": 17.2, "exfoliation_energy_meV_per_atom": 70, "layer_band_gap_eV": 0.87, "layer_gap_is_direct": null, "layer_least_direct_gap_eV": 0.94, "layer_least_direct_gap_at": "Γ", "layer_band_gap_hse06_eV": 1.25, "layer_ionisation_energy_eV": [6.11, 6.07], "layer_electron_affinity_eV": [5.24, 5.2], "layer_step_in_vacuum_level_eV": 0.04, "layer_magnetic_order": "none", "layer_thickness_between_outermost_nuclei_Å": 3.17, "layer_strain_when_freed_percent": 0.0, "layer_spacing_in_the_crystal_Å": 6.21, "shortest_contact_between_layers_Å": 3.74}, "structure": {"free_layer": {"layer_group_in_its_standard_setting": "pm11", "cell": {"a": 3.762, "b": 6.513, "gamma": 90.0}, "columns": ["element", "x", "y", "height_Å"], "atoms": [["Zr", 0.5, 0.5869, 0.007], ["Zr", 0.0, 0.0822, 0.021], ["Se", 0.0, 0.75, -1.587], ["Se", 0.5, 0.2522, -1.573], ["Se", 0.0, 0.4176, 1.587], ["S", 0.5, 0.9182, 1.393]], "relaxed_in": "r²SCAN+rVV10"}, "bulk_crystal": {"cell": {"a": 3.762, "b": 6.513, "c": 12.418}, "sites": [["Zr", "2a", 0, 0.0804, 0], ["Zr", "2a", 0, 0.4146, 0.4987], ["Se", "2a", 0, 0.4163, 0.1253], ["Se", "2a", 0, 0.7491, 0.8703], ["Se", "2a", 0, 0.75, 0.3713], ["S", "2a", 0, 0.0837, 0.6108]], "relaxed_in": "r²SCAN+rVV10", "starting_structure": "a calculated one from the Open Quantum Materials Database"}}, "ground_state": {"method": "r²SCAN+rVV10", "program": "dft", "energy_above_hull_meV_per_atom": 7, "magnetic_order": "none"}, "notes_on_the_results": {"notes": ["The layer's gap comes out indirect, with its valence top at Γ and its conduction bottom at S, but by under 0.1 eV, too little for the method to settle.", "In HSE06, by the DFT code, at the same positions and without spin–orbit coupling or a dipole correction, the layer's gap is 1.25 eV, direct or nearly so. The crystal's gap in HSE06 is 1.18 eV.", "The remaining notes are on the crystal's structure and ground state.", "At its size, the gap in r²SCAN+rVV10 is typically 20 to 40% too narrow, by our tests, and can be under half the real one."]}, "run_times": {"this_property": ["r²SCAN+rVV10 single point, 3 runs: from 21 s (6 atoms, 40 k-points, cell with vacuum) to 36 s (12 atoms, 120 k-points) on 4 vCPUs (AMD EPYC), summing to 79 s.", "r²SCAN+rVV10 single point, 6 runs (12 atoms, 120 k-points): 12 to 19 s each on 16 vCPUs (AMD EPYC), summing to 95 s.", "r²SCAN+rVV10 relaxation in a fixed cell, 3 runs (6 atoms, 40 k-points, cell with vacuum, 4 steps): 9 to 12 s each on 16 vCPUs (AMD EPYC), summing to 31 s.", "r²SCAN+rVV10 single point with band energies (6 atoms, 40 k-points, bands at 82 k-points, cell with vacuum): 17 s on 16 vCPUs (AMD EPYC).", "r²SCAN+rVV10 single point with band energies (6 atoms, 40 k-points, bands at 15 k-points, cell with vacuum): 24 s on 4 vCPUs (AMD EPYC).", "HSE06 single point with band energies (6 atoms, 32 k-points, bands at 2 k-points, cell with vacuum): 22 s on 32 vCPUs (AMD EPYC).", "HSE06 single point (12 atoms, 48 k-points): 31 s on 16 vCPUs (AMD EPYC).", "Together these used 65 vCPU-minutes."]}}